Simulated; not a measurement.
{"formula": "FeRuO4", "space_group": "P2_1/c", "property": "surface energy and band edges", "of": {"face": "(1 0 -1)", "termination": "2 O, with FeRu at 0.89 Å beneath it as cut"}, "method": {"name": "r²SCAN on a slab, with HSE06 for the band edges that are marked so", "program": "dft", "known_error": "Magnets with a gap are untested, and on ten faces of other crystals ionisation energies were on average 0.8 eV too low in r²SCAN and 0.4 eV off in HSE06, and up to 1.7 and 1.1 too low."}, "notes": ["The slab was started in the crystal's magnetic order, and no other was tried at the face.", "The moments are sizes, for each element's outermost atoms, however deep those lie. Each is within a sphere whose radius is about 0.4 of its atom's shortest bond, so a change in that bond at the face changes the value by that alone.", "The cut breaks 7.3 Fe–O (2.00 Å) and 7.3 Ru–O (1.93 Å) bonds per nm², for the two new faces together.", "The slab's atoms weren't shaken in DFT, so any distortion that orders the orbitals at the face may have been missed. In our tests with a U on six faces whose ions have a choice of orbitals, shaking lowered two surface energies, by 12 and 23%.", "The slab is bare and stoichiometric. A learned potential (PET-OMat) chose its cut and starting positions, from which r²SCAN relaxed it, with its middle held. A reconstruction may have been missed.", "The remaining notes are on the crystal's structure and ground state.", "r²SCAN can choose the wrong magnetic order, or give one to a crystal that really has none."], "caution": "Some of these results are doubtful; see the notes after them.", "values": {"surface_energy_J_per_m2": 1.2, "ionisation_energy_eV": 6.96, "electron_affinity_eV": 6.64, "ionisation_energy_hse06_eV": 8.17, "electron_affinity_hse06_eV": 6.55, "gap_at_face_eV": 0.32, "tensile_surface_stress_averaged_over_directions_N_per_m": 1.2, "outer_atoms_move_out_from_slab_middle_A": {"O": 0.07}, "moment_within_spheres_of_topmost_atoms_μB": {"Ru": 1.21, "Fe": 3.52}, "their_moment_within_spheres_in_the_crystal_μB": {"Ru": 1.23, "Fe": 3.61}}, "structure": {"cell": {"a": 5.459, "b": 4.518, "c": 5.473, "beta": 113.12}, "sites": [["Fe", "2a", 0, 0, 0], ["Ru", "2d", 0.5, 0, 0.5], ["O", "4e", 0.1606, 0.1985, 0.3542], ["O", "4e", 0.348, 0.7096, 0.6601]], "relaxed_in": "r²SCAN", "starting_structure": "a calculated one from the Alexandria database", "slab": {"atoms": 120, "thickness_A": 22.8, "surface_cell": {"a": 4.52, "b": 12.05, "gamma": 90.0}}}, "ground_state": {"method": "r²SCAN", "program": "dft", "energy_above_hull_meV_per_atom": 0, "magnetic_order": "antiferromagnetic"}, "notes_on_the_results": {"notes": ["In r²SCAN+U (U = 2.5 eV on Fe) the crystal has a gap of 0.40 eV. Here it's relaxed and cut without the U, which our slabs keep only for closed shells, or for magnets with a clear gap. The slab's d or f electrons may still have settled in other orbitals than the crystal's, which isn't checked directly.", "Another cut of this face gives 1.29 J/m².", "The remaining notes are on the crystal's structure and ground state.", "In its magnetic order, a distortion shifts atoms by up to 0.05 Å, which is averaged out in the structure that is given.", "Without a U, the gap in r²SCAN of a compound with moments on an open d shell can be several times too narrow.", "The ground state leaves out spin–orbit coupling, which is strong on Ru, and can change or remove the moments, and with them the order and any gap."]}, "run_times": {"this_property": ["The learned potential PET-OMat, first guess at the structure, which DFT may not use (24 atoms): 9 s on 4 vCPUs (Intel Xeon).", "The learned potential PET-OMat, screening and relaxations of candidate slabs, 4 runs: from 86 s (at most 96 atoms, 1 face) to 5.2 min (at most 96 atoms, 10 faces) on 16 vCPUs (Intel Xeon), summing to 12 min.", "r²SCAN single point, 22 runs (spin-polarised): from 30 s (24 atoms, 168 k-points) to 15 min (96 atoms, 40 k-points, cell with vacuum) on 16 vCPUs, summing to 80 min.", "r²SCAN single point, 4 runs (144 atoms, 40 k-points, spin-polarised, cell with vacuum): 11 to 29 min each on 32 vCPUs (Intel Xeon), summing to 79 min.", "r²SCAN relaxation in a fixed cell, 12 runs (spin-polarised, cell with vacuum): from 1.7 min (72 atoms, 10 k-points, 7 steps) to 23 min (96 atoms, 24 k-points, 8 steps) on 16 vCPUs, summing to 75 min.", "r²SCAN relaxation in a fixed cell, 2 runs (144 atoms, 24 k-points, spin-polarised, cell with vacuum): 22 min (7 steps) and 34 min (16 steps) on 32 vCPUs (Intel Xeon).", "HSE06 single point with band energies (24 atoms, 32 k-points, bands at 7 k-points, spin-polarised): 1.9 min on 16 vCPUs (Intel Xeon).", "r²SCAN single point with band energies (24 atoms, 32 k-points, bands at 1 k-point, spin-polarised): 23 s on 4 vCPUs (Intel Xeon).", "r²SCAN single point with band energies, 5 runs (spin-polarised): from 23 s (24 atoms, 105 k-points, bands at 1 k-point) to 15 min (120 atoms, 21 k-points, bands at 18 k-points, cell with vacuum) on 16 vCPUs, summing to 38 min.", "HSE06 single point (96 atoms, 6 k-points, spin-polarised, cell with vacuum): 7.1 min on 32 vCPUs (AMD EPYC).", "HSE06 single point, 5 runs (spin-polarised, cell with vacuum): from 6.0 min (48 atoms, 12 k-points) to 20 min (72 atoms, 8 k-points) on 16 vCPUs, summing to 61 min.", "Together these used 148 vCPU-hours.", "These runs were for 6 cuts of its faces together."]}}